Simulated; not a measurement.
{"formula": "Co3(PO4)4", "space_group": "P2_1/c", "property": "band gap", "method": {"name": "HSE06, without phonons or spin–orbit coupling", "program": "dft", "known_error": "In our tests on 44 magnetic insulators of 3d metals, HSE06 missed the measured gap, mostly an edge of absorption, by 0.7 eV on average, and was usually too wide."}, "notes": ["Whether the gap is direct is judged in the zone of the magnetic cell, which is twice as large as the crystal's primitive cell and folds its bands.", "HSE06 can hold up moments and open a false gap in a compound that is really a metal, as many with one d electron or a mixed valence are.", "The remaining notes are on the crystal's structure and ground state.", "r²SCAN+U can choose the wrong magnetic order, or give one to a crystal that really has none."], "values": {"band_gap_eV": 0.59, "gap_type": "indirect", "least_direct_gap_eV": 0.9, "sizes_of_the_largest_moments_within_atomic_spheres_μB": {"Co": 3.12, "O": 0.42}}, "structure": {"cell": {"a": 8.049, "b": 5.093, "c": 15.728, "beta": 111.14}, "sites": [["Co", "2a", 0, 0, 0], ["Co", "4e", 0.3182, 0.1257, 0.2968], ["P", "4e", 0.029, 0.0152, 0.6453], ["P", "4e", 0.4294, 0.0801, 0.1195], ["O", "4e", 0.0409, 0.7432, 0.9221], ["O", "4e", 0.0596, 0.7222, 0.0941], ["O", "4e", 0.1117, 0.0344, 0.3116], ["O", "4e", 0.2057, 0.0736, 0.7213], ["O", "4e", 0.258, 0.112, 0.0394], ["O", "4e", 0.4017, 0.0135, 0.2088], ["O", "4e", 0.454, 0.1452, 0.8946], ["O", "4e", 0.4562, 0.6741, 0.8752]], "relaxed_in": "r²SCAN+U (U = 2.3 eV on Co)", "starting_structure": "a calculated one from the Alexandria database"}, "ground_state": {"method": "r²SCAN+U", "program": "dft", "energy_above_hull_meV_per_atom": 183, "band_gap_eV": 0.21, "magnetic_order": "antiferromagnetic", "kind_of_order_is_decided_in_this_method": false}, "run_times": {"this_property": ["HSE06 single point with band energies, 3 runs (92 atoms, 4 k-points, spin-polarised): from 3.5 min (bands at 3 k-points) to 7.8 min (bands at 5 k-points) on 32 vCPUs (Intel Xeon), summing to 18 min.", "PBEsol+U single point, 2 runs (92 atoms, 3 k-points, spin-polarised): 8 to 28 s each on 16 vCPUs (Intel Xeon).", "PBEsol+U search for the lowest filling of the orbitals (92 atoms, 3 k-points, spin-polarised, light settings): 5.7 min on 16 vCPUs (Intel Xeon).", "Together these used 12 vCPU-hours."]}}